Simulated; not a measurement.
{"formula": "CaY2ZrO6", "space_group": "R3", "property": "point defect", "of": {"defect": "Y on Ca's site"}, "method": {"name": "r²SCAN supercell at one k-point, searched from several starting structures in PBEsol, corrected for its size, and set against HSE06's band edges", "program": "VASP 6.6.1, with our DFT code for the band edges and the permittivity, and pydefect 0.10.1 for the correction"}, "notes": ["Charges from +1 to −3 were calculated, in a supercell of 60 atoms whose images lie 10.0 Å apart. There, at one mean-value k-point, away from Γ, VASP relaxed 21 defect structures with PBEsol, and then, with r²SCAN, the best at each charge that the defect held. A relaxation stops, often at its first step in the second functional, once it is predicted to gain under 4 meV more in the first or 8 meV in the second, and that gain is counted. One that runs out of steps may have up to 50 meV left. The size correction (after Kumagai and Oba) uses a static permittivity of 14.8 to 15.3 by axis.", "This Y has its usual valence at a charge of +1, so at −2 the last electrons may be trapped on the host's atoms beside it. Only the nearest neighbours are listed, so longer bonds may be left out. Where Y has a partly filled d shell, its levels are less sure, since r²SCAN misplaces such a shell. HSE06 often makes so wide a gap too narrow, by a few tenths of an eV or, in the widest, by over 2 eV, so levels may lie further from one edge or both than is given, and one just inside the true gap may be missed. The edges' error also passes into the formation energies of charged states, and of those with a shallow or localised carrier.", "The remaining notes are on the crystal's structure and ground state.", "The gap in r²SCAN is typically 20 to 30% too narrow, by our tests."], "caution": "Some of these results are doubtful; see the notes after them.", "structure": {"cell": {"a": 5.707, "c": 14.949}, "sites": [["Ca", "3a", 0, 0, 0], ["Y", "3a", 0, 0, 0.2188], ["Y", "3a", 0, 0, 0.7207], ["Zr", "3a", 0, 0, 0.5086], ["O", "9b", 0.01, 0.3697, 0.7807], ["O", "9b", 0.0586, 0.6748, 0.2741]], "relaxed_in": "r²SCAN", "starting_structure": "a calculated one from the Alexandria database"}, "values": {"host_band_gap_eV": 6.23, "stable_charges": null, "transition_levels": [{"charges": "+1/0", "above_valence_band_eV": 5.34, "below_conduction_band_eV": 0.89, "kind": "electron localised at the defect"}, {"charges": "0/-1", "above_valence_band_eV": null, "below_conduction_band_eV": null}, {"charges": "-1/-2", "above_valence_band_eV": null, "below_conduction_band_eV": null}], "formation_energy_with_fermi_level_at_valence_band_top_eV": {"+1": -4.54, "0": 0.8, "-1": null, "-2": 12.94, "-3": 19.25}, "formation_energy_with_fermi_level_in_mid_gap_eV": -1.43, "growth_for_these_energies": {"favours_the_defect": "most", "chemical_potentials_from_elements_at_0_K_eV": {"Y": -1.23, "Ca": -0.9}, "in_equilibrium_with": ["the phases into which the crystal would decompose, in its place", "solid Y₂O₃ from the Materials Project", "solid CaZrO₃ from the Materials Project", "solid ZrO (structure by analogy)", "solid Y₄Zr₃O₁₂ from the Materials Project"]}, "opposite_growth": {"chemical_potentials_from_elements_at_0_K_eV": {"Y": -8.03, "Ca": -5.38}, "in_equilibrium_with": ["the phases into which the crystal would decompose, in its place", "O₂ gas at 1000 K and 1 bar", "solid Y₂O₃ from the Materials Project", "solid CaZrO₃ from the Materials Project", "solid Ca₂ZrO₄ (structure by analogy)"], "adds_to_formation_energy_eV": 2.31}, "unpaired_electrons": {"+1": 0, "0": 1, "-2": 1}, "capture_of_a_carrier": {"charge_before": 0, "captures": "hole", "zero_phonon_line_eV": 5.34, "relaxation_energy_eV": 1.0, "mean_phonon_energy_meV": 66, "huang_rhys_factor": 15.2, "classical_barrier_to_nonradiative_capture_eV": 4.72, "emission_peak_if_radiative_eV": 4.34, "emission_width_at_300_K_eV": 0.65}}, "ground_state": {"method": "r²SCAN", "program": "our DFT code", "energy_above_hull_meV_per_atom": 43, "magnetic_order": "none"}, "notes_on_the_results": {"notes": ["Aligned by the mean electrostatic potential, HSE06's valence-band top lies 0.75 eV below r²SCAN's, and its conduction-band bottom 0.30 eV above r²SCAN's, whose gap is 5.17 eV with the supercell's settings. Unless it is said below, a deep level stays put while those edges move, so its depth changes by that edge's shift.", "At the level (+1/0) the electron is localised on a single Zr (one with 6 O neighbours). Its energy is taken from the orbital that it fills, in the distorted cell with that orbital empty, since r²SCAN would spread it out, and moves with the conduction-band bottom from r²SCAN to HSE06. The level (−1/−2) isn't given: a further hole may well be held like the one before it, but this method can't show how deeply.", "At a charge of +1, it has 6 O at 2.22 to 2.38 Å, where Ca had 6 O at 2.29 to 2.46 Å. At a charge of −2, with one unpaired electron and 58% of the atoms' spin on one Zr, it has 6 O at 2.21 to 2.69 Å, where Ca had 6 O at 2.29 to 2.46 Å, and lies 0.3 Å off the site. At a charge of 0 the defect has the localised electron. 67% of its orbital is on one Zr. The Zr's 6 bonds to O, of 2.08 to 2.17 Å, change by between −0.01 and +0.14 Å.", "These energies put the crystal 43 meV per atom above its competing phases of other formulas, so it is taken as level with them, which narrows the chemical potentials' range or fixes them.", "At a charge of 0 the defect can capture a hole from the valence-band top, which frees 5.34 eV. The atoms then move, by 1.6 amu^½ Å in mass-weighted distance, and give 1.00 eV to phonons, so the emission peaks at 4.34 eV. Of that relaxation, 0.36 eV is the correction for the cell's size, mostly for the ions' polarisation beyond it. The motion and its forces are only those within the cell. By the forces that set off that motion, the phonons' mean energy is 66 meV, and so the Huang–Rhys factor is 15. That makes the band 0.60 eV wide at half its height in the cold, and 0.65 eV at 300 K. The two states' parabolas cross 4.7 eV up, which is the classical barrier to capture without light. Any error in HSE06's gap passes into these energies. Stiff modes rule the phonons' mean energy, so the Huang–Rhys factor is a lower bound. The hole is taken from its band's edge, though by this method it first traps itself in this crystal, by 0.76 eV, which would lower the zero-phonon line by as much. In our tests in GaN, this method's emission peaks were 0.15 to 0.9 eV too low.", "At a charge of −1 the extra electrons spread widely from each of the search's usual starting structures that settled in PBEsol, whose conduction band lies too low. A DX centre isn't ruled out.", "These further numbers aren't settled. A state at a charge of −1 isn't counted, since this method can't put a further, loosely held electron on the same footing as the trapped first one. If it is counted, then by r²SCAN's own states, at +1, 0, −1, −2 and −3, without the trapped one, the metastable (−1/−2) lies 1.02 eV below the conduction-band bottom, and (+1/−2) lies 0.40 eV below the conduction-band bottom. A carrier in a wide orbital is counted from its band edge there, and moves with it from r²SCAN to HSE06. The energy of so spread an electron depends on the cell. At its one k-point, the perfect crystal's lowest empty level lies 0.12 eV above the conduction-band bottom.", "There is only a bound on the energy at a charge of −1, so the levels on either side aren't settled. By this method an electron also traps itself in the perfect crystal, by 0.60 eV, so no more than the rest of its depth binds it to the defect.", "These numbers aren't settled, and are only for information. The charges that came out stable are +1, 0 and −2. With the Fermi level at the valence-band top, the formation energy came out at 12.69 eV or less at a charge of −1. A bound isn't a run's energy, but that of the next charge with a weakly bound carrier added. Counted from the valence-band top, the runs put the level (0/−2) at 6.07 eV.", "O₂ is taken as no richer than at 1000 K and 1 bar, and all else is at 0 K. With the Fermi level less than 4.54 eV above the valence-band top its energy is below zero, so it would form until it had pushed the Fermi level back."], "on_the_method": {"known_error": "This sort of defect wasn't checked systematically, but donors' levels deeper than 0.1 eV were 0.4 eV from measured ones on average, and anion vacancies' 0.6 eV; formation energies were 0.5 eV off for Schottky and Frenkel pairs, nearly all in halides, and a like calculation of neutral oxygen vacancies was 0.8 eV off."}}, "run_times": {"this_property": ["Our DFT code, r²SCAN single point (10 atoms, 4×4×4 k-mesh): 6 s on 4 vCPUs (AMD EPYC).", "Our DFT code, HSE06 single point with band energies (10 atoms, 50 k-points, bands at 6 k-points): 74 s on 16 vCPUs (AMD EPYC).", "Our DFT code, r²SCAN single point with band energies (10 atoms, 5×5×5 k-mesh, bands at 4 k-points): 5 s on 4 vCPUs (AMD EPYC).", "Our DFT code, r²SCAN DFPT Γ-point phonons, permittivity and Born charges with their ground state (10 atoms, 4×4×4 k-mesh, further k-points of its own for the field's response): 19 s on 16 vCPUs (AMD EPYC).", "pydefect, finite-size charge corrections, 29 runs: 2 to 4 s each on 4 vCPUs (AMD EPYC), summing to 75 s.", "Its runs, timed or not, include those on the perfect crystal, and any on an element, but not those behind its hull of competing phases."]}}